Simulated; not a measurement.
{"formula": "Cu2HgSiSe3S", "space_group": "Cm", "property": "point defect", "of": {"defect": "Cu vacancy"}, "method": {"name": "r²SCAN supercell at one k-point, searched from several starting structures in PBEsol, corrected for its size, and set against HSE06's band edges", "program": "VASP 6.6.1, with our DFT code for the band edges and the permittivity, and pydefect 0.10.1 for the correction", "known_error": "This sort of defect wasn't checked systematically, but donors' levels deeper than 0.1 eV were 0.4 eV from measured ones on average, and anion vacancies' 0.6 eV; formation energies were 0.5 eV off for Schottky and Frenkel pairs, nearly all in halides, and a like calculation of neutral oxygen vacancies was 0.8 eV off."}, "notes": ["The remaining notes are on the crystal's structure and ground state.", "r²SCAN puts Cu's and Ag's filled d levels too high, so such a compound's gap is typically 0.6 to 1.1 eV too narrow, and can close."], "caution": "Some of these results are doubtful; see the notes after them.", "structure": {"cell": {"a": 8.026, "b": 8.051, "c": 6.669, "beta": 126.51}, "sites": [["Cu", "4b", 0, 0.2351, 0], ["Hg", "2a", 0.501, 0, 0.4883], ["Si", "2a", 1.0006, 0, 0.4774], ["Se", "2a", 0.6435, 0, 0.2122], ["Se", "4b", 0.1289, 0.2204, 0.7511], ["S", "2a", 0.0912, 0, 0.2314]], "relaxed_in": "r²SCAN", "starting_structure": "a calculated one from the Open Quantum Materials Database"}, "values": {"host_band_gap_eV": 1.08, "stable_charges": [0, -1], "transition_levels": [{"charges": "0/-1", "above_valence_band_eV": 0.05, "below_conduction_band_eV": 1.03, "kind": "shallow acceptor"}], "formation_energy_with_fermi_level_at_valence_band_top_eV": {"0": 0.78, "-1": 0.83}, "formation_energy_with_fermi_level_in_mid_gap_eV": 0.29, "growth_for_these_energies": {"favours_the_defect": "most", "chemical_potentials_from_elements_at_0_K_eV": {"Cu": -0.09}, "in_equilibrium_with": ["the phases into which the crystal would decompose, in its place", "elemental Hg", "solid Hg₂SiSe₄ (structure by analogy)", "solid Cu₂HgSiSe₄ from the Materials Project"]}}, "ground_state": {"method": "r²SCAN", "program": "our DFT code", "energy_above_hull_meV_per_atom": 11, "magnetic_order": "none"}, "notes_on_the_results": {"notes": ["Charges from +1 to −1 were calculated, in a supercell of 48 atoms whose images lie 10.5 Å apart. There, at one mean-value k-point, away from Γ, VASP relaxed six defect structures with PBEsol, and then, with r²SCAN, the best at each charge that the defect held. A relaxation stops, often at its first step in the second functional, once it is predicted to gain under 4 meV more in the first or 8 meV in the second, and that gain is counted. One that runs out of steps may have up to 50 meV left. The size correction (after Kumagai and Oba) uses a static permittivity of 11.7 to 16.2 by axis, from our DFT code's perturbation theory with r²SCAN. That functional gives this crystal a direct gap of only 0.37 eV, so the permittivity is a rough one, from a coarse k-mesh that avoids the points of high symmetry.", "Aligned by the mean electrostatic potential, HSE06's valence-band top lies 0.57 eV below r²SCAN's, and its conduction-band bottom 0.13 eV above r²SCAN's, whose gap is 0.37 eV with the supercell's settings. These values leave out spin–orbit coupling, which narrows the ground state's gap by 0.02 eV. Unless it is said below, a deep level stays put while those edges move, so its depth changes by that edge's shift.", "The level (0/−1) is shallow: no deeper state of its hole was found by a search that began in PBEsol, and a hydrogen-like model with a calculated band mass of 0.7 free-electron masses binds it by roughly 0.047 eV.", "At a charge of −1, its nearest S (at first 2.27 Å away) moves by under 0.05 Å on average, and its 3 nearest Se (at first 2.43 Å away) move about 0.1 Å inwards.", "These energies put the crystal 11 meV per atom above its competing phases of other formulas, which is within the functional's error, so it is taken as level with them, which narrows the chemical potentials' range or fixes them.", "With the Fermi level less than 0.25 eV below the conduction-band bottom its energy is below zero, so it would form until it had pushed the Fermi level back."]}, "run_times": {"this_property": ["Our DFT code, r²SCAN single point (8 atoms, 60 k-points): 10 s on 4 vCPUs (AMD EPYC).", "Our DFT code, HSE06 single point with band energies (8 atoms, 100 k-points, bands at 3 k-points): 93 s on 16 vCPUs (AMD EPYC).", "Our DFT code, r²SCAN single point with band energies (8 atoms, 5×5×5 k-mesh, bands at 4 k-points): 16 s on 4 vCPUs (AMD EPYC).", "Our DFT code, r²SCAN DFPT permittivity and Born charges with their ground state (8 atoms, 60 k-points): 2.7 min on 16 vCPUs (AMD EPYC).", "Our DFT code, r²SCAN DFPT Γ-point phonons with their ground state (8 atoms, 60 k-points): 16 min on 16 vCPUs (AMD EPYC).", "pydefect, finite-size charge corrections, 5 runs: 3 to 4 s each on 4 vCPUs, summing to 18 s.", "Its runs, timed or not, include those on the perfect crystal, and any on an element, but not those behind its hull of competing phases."]}}